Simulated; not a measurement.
{"formula": "Mn8O13F3", "space_group": "P1", "property": "orbital make-up of the electronic states", "method": {"name": "r²SCAN+U (U = 1.7 eV on Mn), with Löwdin's projections of the states", "program": "our DFT code", "known_error": "In our tests on eleven compounds of Cr to Ni, VASP's U, which acts on other orbitals than our DFT code's, gave the d states 1 to 9 points more of the valence edge, in one made the lowest empty state another band's, and moved the d states' centre up by up to 0.4 eV and the anion's p down by up to 0.6 in the five where those were compared, while another choice of orbitals often changes a share by 10 to 60% of itself."}, "notes": ["Our DFT code projects the states on free atoms' orbitals, made orthogonal by Löwdin's method, and our own script averages over energy, so counts and shares are approximate.", "A shell's centre is the mean energy of the middle 80% of its filled states, over all its element's atoms, and its marks are the means around their 10% and 90% points. Its count includes its share of the bonds, so a formally empty shell has one too.", "What a shell has below the lowest energy that is counted, as in the 2s bands of N, O and F, is left out, so its count can be short.", "Energies are from the Fermi level, and states are counted down to −12 eV. A shell may have gaps between its marks, so its centre is a mean and needn't be a level. Weight in a distant band can pull a mark far out, and the centre too.", "The U lowers the filled states of the shell that it acts on and raises the empty ones, so these figures depend on its size.", "Densities of states are of both spins, and are converged to about 5%, except beside narrow peaks and in dips. Those at the Fermi level are averaged over about 0.1 eV, so beside a steep edge they take in its tail.", "The rest of the states lies in shells that aren't named, such as most elements' outer s, or in no orbital, as between the atoms. Most metals' empty p shells aren't projected on, so their neighbours' counts and shares take in part of that weight.", "The remaining notes are on the crystal's structure and ground state.", "r²SCAN+U can choose the wrong magnetic order, or give one to a crystal that really has none."], "caution": "The crystal's structure or ground state is in some doubt; see the notes after the results.", "values": {"filled_shells": {"Mn 3d": {"electrons_per_atom": 4.8, "centre_eV": -4.52, "lower_mark_eV": -6.9, "upper_mark_eV": -1.7}, "O 2p": {"electrons_per_atom": 4.9, "centre_eV": -3.74, "lower_mark_eV": -6.4, "upper_mark_eV": -1.3}, "F 2p": {"electrons_per_atom": 5.6, "centre_eV": -5.84, "lower_mark_eV": -7.5, "upper_mark_eV": -3.5}}, "states_at_the_fermi_level_per_eV_per_atom": 0.051, "mean_states_per_eV_per_atom_in_ranges_from_the_fermi_level": {"−1.5 to 0 eV": 0.37, "−0.3 to 0 eV": 0.17, "0 to 0.3 eV": 0.027, "0 to 1.5 eV": 0.14}, "shares_at_the_fermi_level_percent": {"Mn 3d": 48, "O 2p": 41, "F 2p": 5, "the rest": 6}, "states_at_the_fermi_level_per_eV_per_atom_of_its_element": {"Mn 3d": 0.073, "O 2p": 0.038, "F 2p": 0.018}}, "structure": {"cell": {"a": 4.885, "b": 6.951, "c": 7.07, "alpha": 101.63, "beta": 90.64, "gamma": 90.43}, "sites": [["Mn", "1a", 0, 0, 0], ["Mn", "1a", -0.0001, 0.4811, 0.5156], ["Mn", "1a", 0.4652, 0.3441, 0.1473], ["Mn", "1a", 0.4831, 0.323, 0.6676], ["Mn", "1a", 0.4987, 0.8235, 0.6609], ["Mn", "1a", 0.5192, 0.8469, 0.1482], ["Mn", "1a", 0.9654, 0.4767, 0.0126], ["Mn", "1a", 0.9788, 0.9802, 0.5117], ["O", "1a", 0.1444, 0.4703, 0.2576], ["O", "1a", 0.154, 0.2299, 0.5203], ["O", "1a", 0.1703, 0.9612, 0.7435], ["O", "1a", 0.285, 0.3479, 0.9215], ["O", "1a", 0.3198, 0.5726, 0.6378], ["O", "1a", 0.3301, 0.0856, 0.1398], ["O", "1a", 0.648, 0.5893, 0.1396], ["O", "1a", 0.6642, 0.0716, 0.6329], ["O", "1a", 0.6759, 0.8552, 0.9155], ["O", "1a", 0.7859, 0.2493, 0.0194], ["O", "1a", 0.8159, 0.4664, 0.7528], ["O", "1a", 0.8224, 0.7282, 0.5188], ["O", "1a", 0.8316, 0.9702, 0.2545], ["F", "1a", 0.175, 0.7243, 0.019], ["F", "1a", 0.3108, 0.8485, 0.3892], ["F", "1a", 0.6637, 0.3505, 0.3932]], "relaxed_in": "r²SCAN+U (U = 1.7 eV on Mn)", "starting_structure": "a calculated one from the Materials Project"}, "ground_state": {"method": "r²SCAN+U", "program": "our DFT code", "energy_above_hull_meV_per_atom": 60, "magnetic_order": "ferromagnetic", "kind_of_order_is_decided_in_this_method": false}, "notes_on_the_results": {"notes": ["Within 1.5 eV of the Fermi level the density of states, per eV and atom and averaged over about 0.1 eV, is highest (0.81) at −1.35 eV. Within 1.5 eV of the Fermi level it is lowest (0.025) at +0.15 eV.", "The remaining notes are on the crystal's structure and ground state.", "The electrons with a U may settle in several states, and this is the lowest that a search found in this cell.", "The crystal comes out as a metal with its U, which suits insulators: a U favours moments, and an order of charges or orbitals that would open a gap can be missed."]}, "run_times": {"this_property": ["Our DFT code, r²SCAN+U single point with density of states (24 atoms, 175 k-points, 1,400-point k-mesh for the density of states, spin-polarised): 18 min on 16 vCPUs (Intel Xeon)."]}}